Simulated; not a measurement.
{"formula": "C11H17N5O", "space_group": "P-1", "property": "electric field gradients and quadrupole couplings", "method": {"name": "r²SCAN+rVV10", "program": "dft", "known_error": "In our tests on 74 crystals, 83 quadrupole couplings of various elements lay typically 10% from the measured ones, and within 25% four times in five, though small ones can be far off."}, "notes": ["The gradients are for atoms at rest. Vzz is the tensor's principal value of largest size. A coupling is the size of eQVzz/h, for the isotope's tabulated quadrupole moment Q (Stone, IAEA, INDC(NDS)-0833, 2021). A site's number counts its element's sites in the structure's order.", "Our tests had no ²H, and no ¹⁴N in a molecule. Where water or a CH₃, NH₃ or NH₄ group turns, a measured coupling is an average, and can be far smaller.", "The remaining notes are on the crystal's structure and ground state.", "In a crystal of molecules, the gap in r²SCAN+rVV10 was typically 35 to 45% narrower than by G₀W₀ in our tests."], "caution": "Some of these results are doubtful; see the notes after them.", "values": {"sites": {"C1": {"Vzz_1e21_V_per_m2": 0.96, "asymmetry": 0.81}, "C2": {"Vzz_1e21_V_per_m2": 3.99, "asymmetry": 0.02}, "C3": {"Vzz_1e21_V_per_m2": -0.48, "asymmetry": 0.88}, "C4": {"Vzz_1e21_V_per_m2": -2.22, "asymmetry": 0.25}, "C5": {"Vzz_1e21_V_per_m2": 2.6, "asymmetry": 0.74}, "C6": {"Vzz_1e21_V_per_m2": 1.33, "asymmetry": 0.9}, "C7": {"Vzz_1e21_V_per_m2": 0.92, "asymmetry": 0.75}, "C8": {"Vzz_1e21_V_per_m2": -0.39, "asymmetry": 0.4}, "C9": {"Vzz_1e21_V_per_m2": -0.42, "asymmetry": 0.95}, "C10": {"Vzz_1e21_V_per_m2": 3.87, "asymmetry": 0.5}, "C11": {"Vzz_1e21_V_per_m2": -0.89, "asymmetry": 0.89}, "H1": {"Vzz_1e21_V_per_m2": 2.71, "asymmetry": 0.02, "isotope": "2H", "quadrupole_coupling_size_MHz": 0.188, "highest_NQR_line_MHz": 0.141}, "H2": {"Vzz_1e21_V_per_m2": 2.59, "asymmetry": 0.03, "isotope": "2H", "quadrupole_coupling_size_MHz": 0.179, "highest_NQR_line_MHz": 0.135}, "H3": {"Vzz_1e21_V_per_m2": 2.59, "asymmetry": 0.09, "isotope": "2H", "quadrupole_coupling_size_MHz": 0.179, "highest_NQR_line_MHz": 0.138}, "H4": {"Vzz_1e21_V_per_m2": 2.77, "asymmetry": 0.02, "isotope": "2H", "quadrupole_coupling_size_MHz": 0.191, "highest_NQR_line_MHz": 0.145}, "H5": {"Vzz_1e21_V_per_m2": 2.74, "asymmetry": 0.04, "isotope": "2H", "quadrupole_coupling_size_MHz": 0.189, "highest_NQR_line_MHz": 0.144}, "H6": {"Vzz_1e21_V_per_m2": 2.75, "asymmetry": 0.02, "isotope": "2H", "quadrupole_coupling_size_MHz": 0.19, "highest_NQR_line_MHz": 0.143}, "H7": {"Vzz_1e21_V_per_m2": 2.76, "asymmetry": 0.03, "isotope": "2H", "quadrupole_coupling_size_MHz": 0.191, "highest_NQR_line_MHz": 0.144}, "H8": {"Vzz_1e21_V_per_m2": 2.77, "asymmetry": 0.03, "isotope": "2H", "quadrupole_coupling_size_MHz": 0.191, "highest_NQR_line_MHz": 0.145}, "H9": {"Vzz_1e21_V_per_m2": 2.7, "asymmetry": 0.03, "isotope": "2H", "quadrupole_coupling_size_MHz": 0.187, "highest_NQR_line_MHz": 0.141}, "H10": {"Vzz_1e21_V_per_m2": 2.67, "asymmetry": 0.21, "isotope": "2H", "quadrupole_coupling_size_MHz": 0.185, "highest_NQR_line_MHz": 0.148}, "H11": {"Vzz_1e21_V_per_m2": 2.68, "asymmetry": 0.04, "isotope": "2H", "quadrupole_coupling_size_MHz": 0.186, "highest_NQR_line_MHz": 0.141}, "H12": {"Vzz_1e21_V_per_m2": 2.72, "asymmetry": 0.01, "isotope": "2H", "quadrupole_coupling_size_MHz": 0.188, "highest_NQR_line_MHz": 0.142}, "H13": {"Vzz_1e21_V_per_m2": 2.82, "asymmetry": 0.03, "isotope": "2H", "quadrupole_coupling_size_MHz": 0.195, "highest_NQR_line_MHz": 0.148}, "H14": {"Vzz_1e21_V_per_m2": 2.78, "asymmetry": 0.01, "isotope": "2H", "quadrupole_coupling_size_MHz": 0.192, "highest_NQR_line_MHz": 0.145}, "H15": {"Vzz_1e21_V_per_m2": 2.59, "asymmetry": 0.03, "isotope": "2H", "quadrupole_coupling_size_MHz": 0.179, "highest_NQR_line_MHz": 0.135}, "H16": {"Vzz_1e21_V_per_m2": 2.75, "asymmetry": 0.02, "isotope": "2H", "quadrupole_coupling_size_MHz": 0.19, "highest_NQR_line_MHz": 0.143}, "H17": {"Vzz_1e21_V_per_m2": 2.78, "asymmetry": 0.02, "isotope": "2H", "quadrupole_coupling_size_MHz": 0.192, "highest_NQR_line_MHz": 0.145}, "O": {"Vzz_1e21_V_per_m2": -13.2, "asymmetry": 0.48, "isotope": "17O", "quadrupole_coupling_size_MHz": 8.18, "highest_NQR_line_MHz": 2.36}, "N1": {"Vzz_1e21_V_per_m2": -5.02, "asymmetry": 0.71, "Vzz_axis": "at 89° to its shortest bond (to C)", "isotope": "14N", "quadrupole_coupling_size_MHz": 2.48, "highest_NQR_line_MHz": 2.3}, "N2": {"Vzz_1e21_V_per_m2": -8.9, "asymmetry": 0.7, "Vzz_axis": "at 45° to its shortest bond (to N)", "isotope": "14N", "quadrupole_coupling_size_MHz": 4.4, "highest_NQR_line_MHz": 4.07}, "N3": {"Vzz_1e21_V_per_m2": -9.37, "asymmetry": 0.39, "Vzz_axis": "at 55° to its shortest bond (to N)", "isotope": "14N", "quadrupole_coupling_size_MHz": 4.63, "highest_NQR_line_MHz": 3.93}, "N4": {"Vzz_1e21_V_per_m2": -9.17, "asymmetry": 0.36, "Vzz_axis": "at 42° to its shortest bond (to C)", "isotope": "14N", "quadrupole_coupling_size_MHz": 4.53, "highest_NQR_line_MHz": 3.8}, "N5": {"Vzz_1e21_V_per_m2": -7.22, "asymmetry": 0.42, "Vzz_axis": "at 84° to the line to its nearest atom, an H", "isotope": "14N", "quadrupole_coupling_size_MHz": 3.57, "highest_NQR_line_MHz": 3.05}}}, "structure": {"cell": {"a": 6.45, "b": 9.136, "c": 10.406, "alpha": 65.62, "beta": 81.66, "gamma": 89.25}, "sites": [["C", "2i", 0.0016, 0.3465, 0.2216], ["C", "2i", 0.0848, 0.1987, 0.2017], ["C", "2i", 0.1472, 0.4016, 0.2981], ["C", "2i", 0.1602, 0.9938, 0.836], ["C", "2i", 0.1881, 0.1316, 0.6915], ["C", "2i", 0.2872, 0.284, 0.692], ["C", "2i", 0.3079, 0.2314, 0.1202], ["C", "2i", 0.3728, 0.4322, 0.2208], ["C", "2i", 0.4527, 0.2866, 0.1965], ["C", "2i", 0.4598, 0.8441, 0.4139], ["C", "2i", 0.4766, 0.7338, 0.3383], ["H", "2i", 0.0069, 0.5567, 0.8833], ["H", "2i", 0.0387, 0.1532, 0.6503], ["H", "2i", 0.0818, 0.0976, 0.3061], ["H", "2i", 0.0897, 0.5113, 0.3061], ["H", "2i", 0.1561, 0.6819, 0.717], ["H", "2i", 0.1412, 0.3089, 0.4071], ["H", "2i", 0.2364, 0.2948, 0.7918], ["H", "2i", 0.2375, 0.3883, 0.605], ["H", "2i", 0.3041, 0.3258, 0.0131], ["H", "2i", 0.3221, 0.0103, 0.5563], ["H", "2i", 0.3628, 0.1244, 0.1062], ["H", "2i", 0.3793, 0.5365, 0.1181], ["H", "2i", 0.3865, 0.621, 0.4054], ["H", "2i", 0.3905, 0.685, 0.8662], ["H", "2i", 0.4065, 0.7894, 0.2404], ["H", "2i", 0.4666, 0.1878, 0.2995], ["H", "2i", 0.4763, 0.4634, 0.2813], ["O", "2i", 0.2961, 0.8747, 0.4742], ["N", "2i", 0.0509, 0.8541, 0.8745], ["N", "2i", 0.0742, 0.7581, 0.0092], ["N", "2i", 0.1947, 0.8379, 0.0496], ["N", "2i", 0.2516, 0.9848, 0.9446], ["N", "2i", 0.347, 0.0949, 0.595]], "relaxed_in": "r²SCAN+rVV10", "starting_structure": "a measured one from the Crystallography Open Database"}, "ground_state": {"method": "r²SCAN+rVV10", "program": "dft", "energy_above_hull_meV_per_atom": 177, "magnetic_order": "none"}, "notes_on_the_results": {"notes": ["By Löwdin's projections, N2's p orbital along the axis of Vzz holds 1.47 electrons, and the two across it 1.07 each on average; N3's p orbital along the axis of Vzz holds 1.49 electrons, and the two across it 1.05 each on average; N4's p orbital along the axis of Vzz holds 1.55 electrons, and the two across it 1.11 each on average. These counts move charge from anions to cations, so they compare only between sites with like neighbours, and to about 0.03 electron. In our tests such counts followed large changes of a gradient, but not always those of about 10%.", "Where the asymmetry is near 1, Vzz's sign and axis say little."]}, "run_times": {"this_property": ["r²SCAN+rVV10 single point with electric field gradients (68 atoms, 80 k-points): 44 s on 16 vCPUs (Intel Xeon).", "r²SCAN+rVV10 single point (68 atoms, 80 k-points): 62 s on 16 vCPUs (Intel Xeon).", "Together these used 28 vCPU-minutes."]}}